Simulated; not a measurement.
{"formula": "BaRuIrP2", "space_group": "I-4m2", "property": "plasma frequency and Fermi velocity", "method": {"name": "r²SCAN", "program": "The DFT code and BoltzTraP2 26.3.1", "known_error": "In our tests on 28 metals, its plasma frequencies missed the measured ones by 13% in the median and were mostly too high, most of all in the magnets Fe and FeSn, at 1.7 and 2.6 times the measured."}, "notes": ["BoltzTraP2 interpolated the bands from 210 irreducible k-points. The sums over the Fermi surface are at 300 K, without spin–orbit coupling. The plasma frequency is Drude's, unscreened. All electrons are taken to have one mean free path λ, which isn't calculated. Correlations that make electrons heavier are left out."], "structure": {"cell": {"a": 3.996, "c": 12.544}, "sites": [["Ba", "2a", 0, 0, 0], ["Ru", "2c", 0, 0.5, 0.25], ["Ir", "2d", 0, 0.5, 0.75], ["P", "4e", 0, 0, 0.3457]], "relaxed_in": "r²SCAN", "starting_structure": "a calculated one from the Open Quantum Materials Database"}, "values": {"plasma_frequency_eV": 3.48, "rms_fermi_velocity_1e5_m_per_s": 5.3, "resistivity_times_mean_free_path_1e-16_ohm_m2": 23.1, "lowest_plasma_frequency_eV": 2.1, "highest_plasma_frequency_eV": 3.99, "resistivity_times_mean_free_path_along_best_axis_1e-16_ohm_m2": 17.7, "resistivity_times_mean_free_path_along_worst_axis_1e-16_ohm_m2": 58.4}, "ground_state": {"method": "r²SCAN", "program": "dft", "energy_above_hull_meV_per_atom": 0, "magnetic_order": "none"}, "notes_on_the_results": {"notes": ["The plasma frequency is 3.99 eV in the ab plane and 2.10 along c, with a root mean square of 3.48. On their own k-mesh, these sums have 0.33 states per eV and atom at the Fermi level.", "The resistivity times λ is 17.7 × 10⁻¹⁶ Ω m² in the ab plane and 58.4 along c, with a harmonic mean of 23.1."]}, "run_times": {"this_property": ["r²SCAN single point with band energies, 3 runs (5 atoms, 512 k-points): from 9 s (bands at 87 k-points) to 19 s (bands at 320 k-points) on 4 vCPUs (AMD EPYC), summing to 43 s.", "BoltzTraP2, band interpolation and Boltzmann transport, 2 runs (5 atoms, 4 bands): 4 s (87 irreducible k-points) and 5 s (210 irreducible k-points) on 4 vCPUs (AMD EPYC).", "Together these used 3.5 vCPU-minutes."]}}